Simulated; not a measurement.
{"material": "amorphous SiO₂/largely crystalline HfO₂ with an oxide layer of 50% Dy and 50% La", "family": "dipole layers between amorphous silica and largely crystalline hafnia", "design": {"dopant": "La", "codopant": "Dy", "share": 50}, "added_cations_1e14_per_cm2": {"Dy": 3.63, "La": 3.63}, "method": "Learned potentials made this structure. NEP89 quenched the two films, and PET-MAD relaxed them, and then, with every mass set to 25 u, melted the middle of the stack at 5000 K, held it at 3200 K for 4.5 ps, cooled it to 1400 K in 9 ps and then to 100 K, and relaxed it. r²SCAN in our DFT code at 500 eV (PAW, Γ point, dipole correction) then relaxed it for up to 12 steps, towards 0.12 eV/Å. Atoms tagged 0 stayed where the potentials put them, and those tagged 2 moved as one body. The undoped stacks' and crystalline oxides' values were calculated beforehand in our DFT code, with the same PAW files. A threshold shift is the vacuum step of a blank, which is the same stack with a layer of HfO₂, less this stack's. The learned potential is poor for open 4f shells, so it melted Y in place of Dy, and only the DFT relaxation tells the two apart. There Dy is trivalent, with its 4f electrons held in the core, so their levels are left out of the gap.", "check_against_measurements": "This method missed its check: for six elements, differences between mean shifts were 0.32 V off, where 0.25 was allowed and predicting no change gives 0.44. That supports a large change's direction, and not its size. The other quantities are unchecked. Measured with Dy alone, in other stacks: about −0.25 V from a 1 nm cap, of which an unknown share reached the interface (Van Elshocht et al., Journal of Vacuum Science and Technology B 27, 209, 2009).", "limits": "There is no silicon channel, gate metal or fixed charge, and the layer was put at the interface by hand. The potentials have no explicit long-range electrostatics. PET-MAD's energies favour large dipoles more than r²SCAN's do, so it probably exaggerates differences between layers. The slab's free faces can set its gap. The melt's height is fixed by an assumed volume for each oxide, which the added thickness mostly repeats.", "note": "This is one small glass. Its step scatters from glass to glass by 0.6 to 1.2 V, depending on the layer, so only the mean of many is a prediction. A state's shares are as our DFT code divides it among the atoms, and another division would give other shares.", "caution": "Some of these results are doubtful; see the notes after them.", "zero_of_the_shifts": "The blank only adds HfO₂ to HfO₂, which should shift nothing, yet its vacuum step lies 0.26 ± 0.05 V from that of the stack with no layer, for an unknown cause. So the zero of these shifts is unsure by about that much, and those from the blank were mostly more negative than the measured ones.", "threshold_shift_of_all_cells_V": {"mean": -0.479, "standard_error": 0.073, "cells": 128, "mean_from_the_stack_with_no_layer": -0.215}, "r2SCAN": {"vacuum_step_hafnia_less_silica_eV": -0.078, "slab_gap_eV": 4.345, "highest_filled_state_shares": {"O": 0.95, "Si": 0.0, "Hf": 0.04, "La": 0.0, "Dy": 0.0}, "lowest_empty_state_shares": {"O": 0.65, "Si": 0.25, "Hf": 0.02, "La": 0.05, "Dy": 0.03}, "threshold_shift_V": -1.339, "largest_force_left_eV_per_angstrom": 0.071, "dopants": {"Dy": {"effective_coordination_number": 5.13, "oxygen_bond_angstrom": 2.263, "share_of_its_oxygens_on_Si": 0.44, "share_of_its_oxygens_on_Hf": 0.5}, "La": {"effective_coordination_number": 6.1, "oxygen_bond_angstrom": 2.488, "share_of_its_oxygens_on_Si": 0.53, "share_of_its_oxygens_on_Hf": 0.42}}, "Si_O_Si_bridges": 42, "oxygens_on_one_Si": 12, "O_O_bonds": 0}, "structure_from_the_learned_potentials": {"cell_angstrom": [10.5, 10.5, 30.0], "elements": "O O O O O O Si O O O O O Si Si O O Si O O Si O O Si Si O O O Si O Si Si O O O O O Si O O O Si O O Si Si Si O Si Si Si Si Si O O Si Si O O O O O Si O O Si O O O O O O O Hf O Hf Hf O Hf Hf Hf O Hf O O O O O O O Hf Hf O Hf Hf O O O O Hf O O O Hf O O O O Hf O O O O O Hf O O O Hf Hf Hf O Hf O O O Hf Hf O O O O O O O O O O Hf Hf O O O Hf O O La O Dy La O O O Dy Dy La Dy O O La O O O O O", "tags": "11011101000011110100001111110101011001101010001011111001111110011000000121112121222212212121211121221121211211122111211112222122112212222121112211111111111111111111", "positions_angstrom": [[8.808, 3.384, 12.032], [2.61, 10.38, 13.874], [5.738, 10.232, 6.594], [2.502, 5.75, 13.576], [0.312, 6.853, 14.759], [4.816, 1.515, 10.653], [6.43, 6.566, 7.822], [0.354, 6.377, 12.086], [1.25, 0.537, 7.707], [0.655, 1.933, 5.587], [3.642, 8.702, 7.032], [6.142, 5.999, 9.344], [5.055, 3.002, 14.371], [5.065, 6.74, 10.35], [10.074, 1.316, 9.371], [5.382, 10.066, 12.692], [0.728, 7.141, 8.223], [2.266, 1.874, 9.734], [9.621, 7.134, 5.676], [8.644, 1.46, 8.561], [10.139, 5.967, 7.98], [3.02, 0.403, 5.914], [4.038, 5.852, 13.06], [9.949, 10.2, 12.262], [6.757, 1.574, 18.927], [8.815, 0.683, 11.707], [9.899, 8.806, 11.426], [0.831, 5.928, 13.573], [0.461, 9.756, 5.481], [5.789, 8.417, 12.775], [0.999, 1.764, 8.744], [4.338, 5.739, 11.451], [2.16, 6.698, 7.571], [0.978, 7.418, 9.792], [6.758, 1.83, 12.206], [4.944, 6.432, 7.108], [1.363, 0.512, 6.09], [7.84, 2.286, 9.748], [4.952, 8.624, 16.247], [7.773, 0.113, 8.335], [3.534, 0.864, 9.912], [8.379, 9.39, 6.165], [6.57, 2.73, 14.81], [7.14, 9.61, 7.222], [4.124, 10.233, 6.971], [3.674, 7.267, 7.743], [4.469, 1.969, 13.245], [10.28, 2.947, 6.571], [0.635, 7.754, 11.32], [6.247, 9.287, 16.932], [2.21, 10.014, 12.342], [8.109, 2.099, 11.341], [0.246, 4.403, 13.666], [0.056, 8.493, 7.628], [9.87, 8.713, 6.175], [5.316, 1.128, 12.139], [0.892, 0.422, 12.025], [1.867, 8.431, 12.163], [4.762, 4.602, 13.919], [9.839, 10.036, 13.862], [9.447, 2.349, 14.397], [9.252, 5.818, 6.624], [8.962, 2.128, 7.109], [5.795, 7.907, 11.222], [9.224, 3.756, 13.577], [9.746, 4.379, 5.98], [3.961, 7.389, 9.338], [6.796, 8.162, 7.885], [7.65, 5.815, 7.03], [4.055, 0.388, 8.465], [0.745, 3.134, 7.887], [3.157, 10.253, 11.036], [5.165, 6.73, 22.989], [8.644, 4.307, 20.699], [5.096, 0.406, 19.428], [8.597, 5.738, 19.184], [5.164, 2.846, 24.462], [6.879, 8.322, 20.357], [3.414, 4.142, 24.092], [1.799, 0.374, 18.974], [1.665, 2.847, 24.464], [6.916, 9.394, 24.089], [10.415, 0.364, 22.703], [6.914, 2.893, 22.507], [6.309, 9.417, 18.546], [5.167, 8.099, 24.46], [5.164, 0.039, 24.514], [5.145, 1.765, 20.93], [3.413, 2.892, 22.507], [1.618, 5.727, 19.129], [3.415, 9.393, 24.089], [8.529, 9.546, 19.993], [6.912, 4.143, 24.092], [10.399, 3.096, 20.391], [5.2, 9.505, 20.834], [1.652, 4.253, 20.589], [3.415, 0.365, 22.7], [6.037, 0.396, 16.464], [8.663, 6.729, 22.99], [10.418, 8.143, 22.503], [3.525, 9.686, 18.861], [2.022, 0.16, 16.785], [10.415, 9.39, 24.091], [1.712, 1.702, 20.773], [3.416, 5.615, 22.703], [10.296, 4.501, 18.842], [3.562, 1.705, 18.842], [1.664, 6.729, 22.987], [5.277, 5.117, 16.917], [0.132, 1.794, 18.752], [8.73, 1.771, 20.707], [8.665, 8.098, 24.461], [8.664, 0.04, 24.519], [7.004, 3.05, 20.414], [3.266, 4.365, 18.643], [1.656, 9.512, 20.532], [10.416, 2.89, 22.51], [8.998, 0.712, 18.411], [10.34, 8.519, 20.345], [3.365, 3.095, 20.356], [7.619, 8.64, 16.372], [5.166, 1.48, 22.989], [3.416, 8.142, 22.505], [1.664, 5.288, 24.515], [5.164, 5.289, 24.516], [5.126, 5.651, 18.996], [1.665, 1.479, 22.991], [8.666, 2.848, 24.464], [7.048, 4.297, 18.733], [5.149, 4.211, 20.416], [8.661, 5.288, 24.518], [6.913, 5.615, 22.702], [1.654, 7.006, 20.825], [6.918, 8.143, 22.504], [1.664, 8.097, 24.459], [6.917, 0.367, 22.702], [1.666, 0.038, 24.517], [3.406, 8.282, 20.396], [10.414, 4.143, 24.094], [0.084, 9.715, 18.6], [5.144, 6.964, 20.822], [8.624, 7.07, 20.833], [8.667, 1.48, 22.993], [10.412, 5.615, 22.704], [4.723, 7.291, 13.496], [10.134, 8.013, 16.661], [4.24, 2.574, 15.726], [3.843, 0.014, 15.724], [7.888, 0.505, 14.786], [7.058, 8.353, 13.712], [8.457, 2.301, 17.116], [10.361, 7.09, 18.911], [3.024, 4.371, 16.458], [0.718, 1.022, 15.216], [10.012, 4.112, 16.462], [6.386, 2.87, 17.092], [1.425, 5.692, 17.08], [1.414, 2.944, 15.97], [6.89, 6.45, 15.46], [8.32, 4.807, 14.414], [9.51, 0.075, 16.473], [6.834, 6.864, 18.913], [8.693, 6.073, 17.034], [3.422, 6.869, 18.917]]}, "structure_after_r2SCAN": {"cell_angstrom": [10.5, 10.5, 30.0], "elements": "O O O O O O Si O O O O O Si Si O O Si O O Si O O Si Si O O O Si O Si Si O O O O O Si O O O Si O O Si Si Si O Si Si Si Si Si O O Si Si O O O O O Si O O Si O O O O O O O Hf O Hf Hf O Hf Hf Hf O Hf O O O O O O O Hf Hf O Hf Hf O O O O Hf O O O Hf O O O O Hf O O O O O Hf O O O Hf Hf Hf O Hf O O O Hf Hf O O O O O O O O O O Hf Hf O O O Hf O O La O Dy La O O O Dy Dy La Dy O O La O O O O O", "tags": "11011101000011110100001111110101011001101010001011111001111110011000000121112121222212212121211121221121211211122111211112222122112212222121112211111111111111111111", "positions_angstrom": [[8.78, 3.504, 11.869], [2.587, 10.452, 13.801], [5.738, 10.232, 6.594], [2.437, 5.881, 13.459], [0.24, 7.007, 14.559], [4.832, 1.55, 10.589], [6.43, 6.566, 7.822], [0.269, 6.436, 11.942], [1.25, 0.537, 7.707], [0.655, 1.933, 5.587], [3.642, 8.702, 7.032], [6.142, 5.999, 9.344], [4.979, 3.075, 14.259], [5.074, 6.76, 10.332], [10.072, 1.317, 9.36], [5.4, 10.124, 12.631], [0.728, 7.141, 8.223], [2.273, 1.895, 9.711], [9.621, 7.134, 5.676], [8.644, 1.46, 8.561], [10.139, 5.967, 7.98], [3.02, 0.403, 5.914], [3.982, 5.937, 12.986], [9.928, 10.273, 12.17], [6.707, 1.742, 18.722], [8.8, 0.773, 11.63], [9.868, 8.902, 11.294], [0.77, 6.033, 13.433], [0.461, 9.756, 5.481], [5.779, 8.473, 12.695], [0.999, 1.764, 8.744], [4.34, 5.758, 11.402], [2.16, 6.698, 7.571], [1.021, 7.491, 9.751], [6.749, 1.906, 12.149], [4.944, 6.432, 7.108], [1.363, 0.512, 6.09], [7.814, 2.33, 9.674], [4.956, 8.731, 16.067], [7.773, 0.113, 8.335], [3.54, 0.888, 9.897], [8.379, 9.39, 6.165], [6.508, 2.864, 14.654], [7.14, 9.61, 7.222], [4.124, 10.233, 6.971], [3.674, 7.267, 7.743], [4.422, 2.024, 13.136], [10.28, 2.947, 6.571], [0.589, 7.836, 11.253], [6.228, 9.438, 16.749], [2.181, 10.066, 12.289], [8.084, 2.179, 11.271], [0.22, 4.502, 13.53], [0.056, 8.493, 7.628], [9.87, 8.713, 6.175], [5.319, 1.179, 12.081], [0.882, 0.486, 11.935], [1.806, 8.491, 12.124], [4.625, 4.664, 13.844], [9.826, 10.092, 13.76], [9.429, 2.457, 14.2], [9.252, 5.818, 6.624], [8.962, 2.128, 7.109], [5.792, 7.962, 11.146], [9.194, 3.873, 13.415], [9.746, 4.379, 5.98], [3.961, 7.389, 9.338], [6.796, 8.162, 7.885], [7.65, 5.815, 7.03], [4.055, 0.388, 8.465], [0.745, 3.134, 7.887], [3.163, 10.274, 11.006], [5.105, 6.933, 22.735], [8.586, 4.507, 20.474], [5.036, 0.594, 19.21], [8.544, 5.935, 18.949], [5.104, 3.049, 24.208], [6.82, 8.506, 20.12], [3.354, 4.345, 23.838], [1.729, 0.581, 18.758], [1.605, 3.049, 24.211], [6.856, 9.596, 23.836], [10.355, 0.566, 22.45], [6.854, 3.095, 22.254], [6.259, 9.589, 18.356], [5.107, 8.301, 24.206], [5.104, 0.241, 24.26], [5.078, 1.97, 20.684], [3.353, 3.094, 22.254], [1.568, 5.927, 18.883], [3.355, 9.595, 23.836], [8.455, 9.742, 19.806], [6.852, 4.345, 23.838], [10.361, 3.313, 20.155], [5.124, 9.697, 20.608], [1.609, 4.464, 20.348], [3.355, 0.567, 22.447], [5.981, 0.537, 16.29], [8.603, 6.931, 22.736], [10.358, 8.345, 22.25], [3.477, 9.878, 18.592], [1.907, 0.281, 16.626], [10.355, 9.593, 23.837], [1.65, 1.915, 20.53], [3.356, 5.818, 22.449], [10.246, 4.718, 18.63], [3.508, 1.896, 18.608], [1.604, 6.931, 22.734], [5.234, 5.275, 16.689], [0.086, 2.034, 18.505], [8.695, 1.964, 20.415], [8.605, 8.3, 24.207], [8.604, 0.242, 24.265], [6.952, 3.254, 20.173], [3.218, 4.56, 18.403], [1.62, 9.712, 20.292], [10.356, 3.093, 22.256], [8.936, 0.935, 18.262], [10.287, 8.716, 20.117], [3.315, 3.294, 20.11], [7.627, 8.848, 16.208], [5.106, 1.682, 22.736], [3.356, 8.344, 22.252], [1.604, 5.491, 24.262], [5.104, 5.491, 24.263], [5.064, 5.846, 18.752], [1.605, 1.681, 22.738], [8.606, 3.05, 24.211], [7.017, 4.477, 18.49], [5.104, 4.406, 20.161], [8.601, 5.491, 24.264], [6.853, 5.817, 22.449], [1.596, 7.212, 20.57], [6.858, 8.346, 22.251], [1.604, 8.299, 24.205], [6.857, 0.569, 22.448], [1.606, 0.24, 24.264], [3.351, 8.479, 20.139], [10.354, 4.345, 23.84], [-0.011, 9.955, 18.436], [5.085, 7.151, 20.558], [8.57, 7.264, 20.583], [8.607, 1.682, 22.739], [10.352, 5.817, 22.45], [4.684, 7.37, 13.4], [10.107, 8.234, 16.428], [4.188, 2.65, 15.619], [3.781, 0.112, 15.669], [7.871, 0.67, 14.681], [7.074, 8.351, 13.577], [8.367, 2.444, 16.889], [10.32, 7.306, 18.665], [2.988, 4.546, 16.217], [0.693, 1.165, 15.036], [9.98, 4.242, 16.29], [6.305, 3.022, 16.916], [1.381, 5.858, 16.842], [1.391, 3.102, 15.773], [6.881, 6.589, 15.328], [8.281, 4.912, 14.234], [9.516, 0.279, 16.283], [6.779, 7.05, 18.652], [8.672, 6.252, 16.817], [3.366, 7.073, 18.653]]}, "notes_on_the_results": {"known_limit": "Where our DFT code holds a lanthanide's 4f shell in the core, it uses pslibrary's PAW files with an added f projector. That projector was set by agreement with VASP, so a repeat in VASP isn't wholly independent. "}, "run_times": ["melt and quench of 2 cells with the learned potential PET-MAD, 64 runs (164 atoms): 2,774 to 5,912 s each on 4 vCPUs (AMD EPYC, Intel Xeon).", "r²SCAN relaxation in our DFT code, 128 runs (164 atoms): 111 to 2,070 s each on 16 vCPUs (AMD EPYC, Intel Xeon).", "HSE06 single point in our DFT code, 4 runs (164 atoms): 469 to 1,177 s each on 16 vCPUs (AMD EPYC, Intel Xeon)."]}